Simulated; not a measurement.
{"formula": "RbK2ZrF7", "space_group": "Cm", "property": "spin–orbit splittings at the band edges", "method": {"name": "r²SCAN with spin–orbit coupling", "program": "dft", "known_error": "In our tests on 11 semiconductors with no atom heavier than tellurium, r²SCAN's split-off energies were typically 5% under the measured ones (in Carrier and Wei, arXiv:cond-mat/0403409), while its gaps are usually too narrow, and its spin splittings have had only one test against measurement (Sakano et al., arXiv:1205.3005)."}, "notes": ["The bands, and so the gap, were made self-consistent with spin–orbit coupling, with no atom moved.", "Coordinates of k are in the reciprocal axes of the conventional cell.", "The remaining notes are on the crystal's structure and ground state.", "The gap of a halide in r²SCAN is typically 25 to 35% too narrow, by our tests."], "caution": "The crystal's structure or ground state is in some doubt; see the notes after the results.", "values": {"r²SCAN_gap_without_the_coupling_eV": 7.1, "r²SCAN_gap_with_the_coupling_eV": 7.1, "valence_top_at": "zone-boundary point k = (0, 0, 0.5)", "conduction_bottom_at": "Γ", "valence_spin_splitting_meV": 0, "valence_spin_splitting_coefficient_α_eV_Å": "under 0.05", "conduction_spin_splitting_meV": 0, "conduction_spin_splitting_coefficient_α_eV_Å": "under 0.05"}, "structure": {"cell": {"a": 8.653, "b": 8.354, "c": 6.807, "beta": 125.13}, "sites": [["Rb", "2a", 0, 0, 0], ["K", "4b", 0.0047, 0.2642, 0.4988], ["Zr", "2a", 0.4521, 0, 0.9573], ["F", "2a", 0.1555, 0, 0.7406], ["F", "2a", 0.377, 0, 0.1969], ["F", "2a", 0.6241, 0, 0.8362], ["F", "4b", 0.1395, 0.3333, 0.2085], ["F", "4b", 0.3701, 0.2089, 0.7563]], "relaxed_in": "r²SCAN", "starting_structure": "a calculated one from the Open Quantum Materials Database"}, "ground_state": {"method": "r²SCAN", "program": "dft", "energy_above_hull_meV_per_atom": 5, "magnetic_order": "none"}, "notes_on_the_results": {"notes": ["Without the coupling, the conduction edge at Γ has three levels within 270 meV. With it, the second pair of levels there lies 211 meV higher than the first, and the third 274 meV higher. The closest fit to one threefold level has a split-off energy of 41 meV. That doesn't count as a value, since unrelated levels can fit so small an energy by chance.", "Without the coupling, the valence edge isn't a threefold level that lies clear of the other bands, so it gets no split-off energy.", "Spins at the valence edge: the band's two branches lie within 1 meV of each other. Near the zone-boundary point k = (0, 0, 0.5) they have no splitting that is linear in k, or one with a coefficient under 0.05 eV Å. The fit gives about 0.009, which is too small to be resolved here.", "Spins at the conduction edge: the band's two branches lie within 1 meV of each other. Near Γ they have no splitting that is linear in k, or one with a coefficient under 0.05 eV Å. The fit gives about 0.009, which is too small to be resolved here.", "The remaining notes are on the crystal's structure and ground state.", "The crystal's relaxation moved far from the starting structure."]}, "run_times": {"this_property": ["r²SCAN+SOC single point with band energies (11 atoms, 48 k-points, with a search for the band edges over many further k-points): 38 s on 16 vCPUs (Intel Xeon)."]}}